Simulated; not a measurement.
{"formula": "NiGeSe3", "space_group": "C2/m", "property": "refractive index and optical absorption", "method": {"name": "r²SCAN+rVV10 by independent particles, moved to HSE06's gap, without excitons, local fields, phonons or spin–orbit coupling", "program": "dft", "known_error": "In our tests on 54 crystals with direct gaps over 1.2 eV, it missed the refractive index measured below the gap by 3% on average, while Abbe numbers were about a quarter too high, and absorption near the edge was often only half the measured."}, "notes": ["Local fields would lower the index and the absorption most for light polarised perpendicular to its chains.", "The onsets share the error of HSE06's gap. In our tests on eight compounds of Cr, Fe, Co or Ni without moments, HSE06's gap was always wider than the measured one, by 0.5 to 2.3 eV, about as much as it lay above plain r²SCAN's.", "Coordinates of k are in the reciprocal axes of the conventional cell."], "caution": "Some of these results are doubtful; see the notes after them.", "structure": {"cell": {"a": 14.774, "b": 3.513, "c": 9.271, "beta": 104.78}, "sites": [["Ni", "4i", 0.1194, 0, 0.4676], ["Ge", "4i", 0.4133, 0, 0.2017], ["Se", "4i", 0.1303, 0, 0.9699], ["Se", "4i", 0.3159, 0, 0.3728], ["Se", "4i", 0.4204, 0, 0.7003]], "relaxed_in": "r²SCAN+rVV10", "starting_structure": "a calculated one from the Alexandria database"}, "values": {"refractive_index_at_long_wavelengths": 3.02, "electronic_permittivity": 9.13, "refractive_index_at_589_nm": 3.95, "refractive_index_at_589_nm_by_polarisation": {"at 38° from c": 3.69, "along b": 3.86, "at 23° from a": 4.28}, "birefringence_at_long_wavelengths": 0.249, "birefringence_at_589_nm": 0.591, "abbe_number": null, "onset_of_direct_absorption_at_1_per_μm_eV": 1.87, "onset_above_band_gap_eV": 0.08, "onset_of_direct_absorption_at_10_per_μm_eV": 2.14, "direct_absorption_at_589_nm_per_μm": 6.1, "efficiency_of_an_ideal_solar_cell_0.5_μm_thick_by_direct_absorption_percent": 24.5}, "ground_state": {"method": "r²SCAN+rVV10", "program": "dft", "energy_above_hull_meV_per_atom": 49, "magnetic_order": "none"}, "notes_on_the_results": {"notes": ["Every transition is moved up by 0.85 eV, which makes the least direct gap 1.81 eV, as in HSE06. The band gap in HSE06 is 1.79 eV, and without phonons nothing is absorbed between the two.", "The transition across r²SCAN+rVV10's least direct gap, at a point near k = (0.14, 0, 0.46), is weak: its Kane energy 2|p|²/m is 0.15 eV, as a mean over polarisations. The first transition at that point whose mean Kane energy is 1 eV or more lies 2.53 eV higher.", "Some polarisation reaches 1 per μm at 1.83 eV, and at 2.05 eV all of them do, a spread of 0.22 eV. The first polarisation lies at 28° from a and the last at 40° from c, 87° apart.", "Up to 9 eV, the mean ε₂, smoothed, has peaks of 14 at 3.1 eV and 8.5 at 6.6 eV.", "Light of 589 nm lies above the direct gap, so the index there is the real part of a complex one, which we haven't tested and which can change fast with the wavelength. The mean index rises by 0.1593 from 656 to 486 nm, for an Abbe number of 18.6, which doesn't count, since the crystal absorbs at or near those wavelengths.", "Sunlight (AM1.5G) offers 20.0 mA/cm² above the band gap of 1.79 eV, of which a film 500 nm thick on a mirror, with no reflection at its front, absorbs 17.9. With only the radiative loss of a perfect absorber with that gap, a film's efficiency would be 24.5%.", "The remaining notes are on the crystal's structure and ground state.", "The crystal's relaxation moved far from the starting structure.", "At its size, the gap in r²SCAN+rVV10 is typically 20 to 40% too narrow, by our tests, and can be under half the real one."]}, "run_times": {"this_property": ["HSE06 single point with band energies (10 atoms, 60 k-points, bands at 9 k-points): 49 s on 16 vCPUs (AMD EPYC).", "r²SCAN+rVV10 single point with independent-particle optics, 2 runs (10 atoms, 144 k-points): 41 s (1 k-point for the optics, 26 empty bands) and 13 min (54 empty bands) on 4 vCPUs (AMD EPYC).", "Together these used 68 vCPU-minutes."]}}